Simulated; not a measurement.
{"formula": "CsSnI3", "space_group": "Pnma", "property": "relaxed structure and ground state", "method": {"name": "vdW-DF-cx", "program": "VASP 6.6.1", "in_general": "The crystal is relaxed with density functional theory in VASP, a plane-wave PAW code, using vdW-DF-cx, a nonlocal van der Waals functional, with spin. DFT starts from a learned potential's guess (PET-MAD or PET-OMat) where that lies near the starting structure, and from the starting structure too where the guess goes far. A few collinear magnetic orders are tried wherever a moment survives, and the relaxation keeps the starting symmetry unless such an order lowers it. All this is at 0 K, for perfectly ordered crystals, without zero-point energy, spin–orbit coupling or a Hubbard U. VASP gives the energies, forces and stresses, and our own optimiser moves the atoms and the cell, with the stress corrected for the finite cutoff.", "caveats": ["Spin–orbit coupling, which is left out, may narrow this gap. In our tests on 207 iodides, pooled over methods from PBE and r²SCAN to hybrids and G₀W₀, it took 0.2 eV off the gap in the median, and up to 0.5.", "Two forms have this group. This is the black perovskite, and the yellow form is calculated apart."]}, "structure": {"cell": {"a": 8.818, "b": 12.314, "c": 8.328}, "sites": [["Cs", "4c", 0.0735, 0.25, 0.5281], ["Sn", "4a", 0, 0, 0], ["I", "4c", 0.0026, 0.25, 0.0636], ["I", "8d", 0.1977, 0.5318, 0.3079]], "relaxed_in": "vdW-DF-cx", "starting_structure": "a calculated one from the Materials Project", "before_relaxation": {"space_group": "Pnma", "cell": {"a": 8.678, "b": 12.624, "c": 8.73}, "sites": [["Cs", "4c", 0.005, 0.25, 0.4906], ["Sn", "4a", 0, 0, 0], ["I", "4c", 0.0004, 0.25, 0.0198], ["I", "8d", 0.2024, 0.5083, 0.2972]]}}, "values": {"volume_Å3_per_atom": 45.22, "density_g_per_cm3": 4.64, "formation_energy_eV_per_atom": -0.96, "band_gap_eV": 0.7, "least_direct_gap_eV": 0.7, "magnetic_order": "none"}, "notes_on_the_results": {"notes": ["Relaxed CsSnI₃: space group Pnma, 20 atoms in the primitive cell, 45.22 Å³ per atom, 4.64 g/cm³", "Neighbours: Cs has 9 I at 3.85 to 4.50 Å [1 more I at 5.09 Å]. Sn has 6 I (2 at 3.12 and 4 at 3.13 Å) [SnI₆ octahedron]. I1 has 2 Sn at 3.12 Å (160° apart) and 3 Cs (1 at 3.86, 1 at 3.92 and 1 at 4.50 Å). I2 has 2 Sn at 3.13 Å (151° apart) and 3 Cs (1 at 3.85, 1 at 4.07 and 1 at 4.09 Å).", "DFT ends in this structure both from the starting structure and from a learned potential's guess.", "Formation energy: −0.960 eV per atom, from bcc Cs (space group Im-3m), white Sn (space group I4_1/amd; vdW-DF-cx puts this form 56 meV per atom lower than grey Sn) and solid I₂ (space group Cmce).", "Magnetism: no moments survive from a start with parallel spins.", "Band gap (vdW-DF-cx): 0.70 eV, direct, at Γ. Spin–orbit coupling, which is left out, may narrow this gap. In our tests on 207 iodides, pooled over methods from PBE and r²SCAN to hybrids and G₀W₀, it took 0.2 eV off the gap in the median, and up to 0.5."]}, "run_times": {"this_calculation": ["VASP, vdW-DF-cx single point, 2 runs (20 atoms, 8 k-points, spin-polarised, light settings): 2.3 to 3.7 min each on 32 vCPUs.", "The learned potential PET-OMat, finite-difference Hessian to precondition DFT's relaxation, 3 runs (20 atoms): 9 to 12 s each on 4 vCPUs, summing to 33 s.", "VASP, vdW-DF-cx relaxation, 3 runs (20 atoms): from 5.6 min (24 k-points, 3 steps) to 16 min (8 k-points, 12 steps) on 32 vCPUs (AMD EPYC), summing to 33 min.", "VASP, vdW-DF-cx single point with band energies (20 atoms, 24 k-points, bands at 92 k-points): 11 min on 32 vCPUs (AMD EPYC).", "Together these used 27 vCPU-hours."]}}